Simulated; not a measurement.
{"formula": "MnSeO4·H2O", "space_group": "C2/c", "property": "electric field gradients and quadrupole couplings", "method": {"name": "r²SCAN+U (U = 1.7 eV on Mn)", "program": "dft", "known_error": "In our tests on 74 crystals, none a known magnet or with a U, 83 quadrupole couplings lay typically 10% from the measured ones, but small ones can be far off, and in four salts with nearly degenerate d orbitals Fe's Mössbauer splittings were mostly 1.6 to 3 times too large."}, "notes": ["The gradients are for atoms at rest. Vzz is the tensor's principal value of largest size. A coupling is the size of eQVzz/h, for the isotope's tabulated quadrupole moment Q (Stone, IAEA, INDC(NDS)-0833, 2021). A site's number counts its element's sites in the structure's order.", "The gradients are those of the magnetic state, whose order, uneven filling of the orbitals or slight distortion can give a site a gradient or an asymmetry that the structure's symmetry forbids. Where it makes a site's atoms differ, the largest is given. An NQR line leaves out the hyperfine field of that order, which would split it.", "Our tests had no ²H. Where water or a CH₃, NH₃ or NH₄ group turns, a measured coupling is an average, and can be far smaller.", "The remaining notes are on the crystal's structure and ground state.", "In our tests on oxides of divalent Mn or Ni, the gap in r²SCAN with a U was mostly too narrow, by up to 1.8 eV.", "r²SCAN+U can choose the wrong magnetic order, or give one to a crystal that really has none."], "caution": "Some of these results are doubtful; see the notes after them.", "structure": {"cell": {"a": 7.106, "b": 8.265, "c": 7.884, "beta": 116.13}, "sites": [["Mn", "4c", 0.25, 0.25, 0], ["H", "8f", 0.0834, 0.0411, 0.7076], ["Se", "4e", 0, 0.4137, 0.25], ["O", "4e", 0, 0.8886, 0.25], ["O", "8f", 0.0119, 0.3017, 0.0836], ["O", "8f", 0.2109, 0.4695, 0.8408]], "relaxed_in": "r²SCAN+U (U = 1.7 eV on Mn)", "starting_structure": "a calculated one from the Materials Project"}, "values": {"sites": {"Mn": {"Vzz_1e21_V_per_m2": 3.77, "asymmetry": 0.26, "Vzz_axis": "towards a neighbouring O", "isotope": "55Mn", "quadrupole_coupling_size_MHz": 30.1, "highest_NQR_line_MHz": 8.91}, "H": {"Vzz_1e21_V_per_m2": 3.17, "asymmetry": 0.09, "isotope": "2H", "quadrupole_coupling_size_MHz": 0.219, "highest_NQR_line_MHz": 0.169}, "Se": {"Vzz_1e21_V_per_m2": -1.91, "asymmetry": 0.77}, "O1": {"Vzz_1e21_V_per_m2": -10.8, "asymmetry": 0.93, "isotope": "17O", "quadrupole_coupling_size_MHz": 6.68, "highest_NQR_line_MHz": 1.79}, "O2": {"Vzz_1e21_V_per_m2": 17.7, "asymmetry": 0.1, "isotope": "17O", "quadrupole_coupling_size_MHz": 10.9, "highest_NQR_line_MHz": 3.28}, "O3": {"Vzz_1e21_V_per_m2": 17.1, "asymmetry": 0.23, "isotope": "17O", "quadrupole_coupling_size_MHz": 10.6, "highest_NQR_line_MHz": 3.14}}}, "ground_state": {"method": "r²SCAN+U", "program": "dft", "energy_above_hull_meV_per_atom": 22, "magnetic_order": "antiferromagnetic"}, "notes_on_the_results": {"notes": ["By Löwdin's projections, Mn's d orbitals hold 5.19 electrons, and dxy + dx²−y² − (dxz + dyz)/2 − dz² is +0.02, with z along the axis of Vzz. These counts move charge from anions to cations, so they compare only between sites with like neighbours, and to about 0.03 electron. A positive imbalance makes Vzz more positive, but uneven p orbitals, which aren't counted, often outweigh it.", "Where the asymmetry is near 1, Vzz's sign and axis say little."]}, "run_times": {"this_property": ["r²SCAN+U single point with electric field gradients (36 atoms, 120 k-points, spin-polarised): 38 s on 16 vCPUs (AMD EPYC).", "r²SCAN+U single point (36 atoms, 120 k-points, spin-polarised): 38 s on 16 vCPUs (AMD EPYC).", "Together these used 20 vCPU-minutes."]}}